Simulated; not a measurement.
{"formula": "Gd6CoCl10", "space_group": "P-1", "property": "electric field gradients and quadrupole couplings", "method": {"name": "r²SCAN+rVV10", "program": "dft", "known_error": "In our tests on 74 crystals, none a known magnet or with a U, 83 quadrupole couplings lay typically 10% from the measured ones, but small ones can be far off, and in four salts with nearly degenerate d orbitals Fe's Mössbauer splittings were mostly 1.6 to 3 times too large."}, "notes": ["The gradients are for atoms at rest. Vzz is the tensor's principal value of largest size. A coupling is the size of eQVzz/h, for the isotope's tabulated quadrupole moment Q (Stone, IAEA, INDC(NDS)-0833, 2021). A site's number counts its element's sites in the structure's order.", "Spin–orbit coupling is left out, which can move the gradients at and beside Gd. In our tests it moved some heavy elements' by next to nothing, and Bi's in Bi₂Se₃ by over half.", "The gradient at Gd1, Gd2 and Gd3 is less sure than the known error says: in our tests on three metals, Gd's was 0.4 to 1.6 times the measured one.", "The gradients are those of the magnetic state, whose order, uneven filling of the orbitals or slight distortion can give a site a gradient or an asymmetry that the structure's symmetry forbids. Where it makes a site's atoms differ, the largest is given. An NQR line leaves out the hyperfine field of that order, which would split it.", "The remaining notes are on the crystal's structure and ground state.", "Without a U, the gap in r²SCAN+rVV10 of a compound with moments on an open d shell can be several times too narrow.", "r²SCAN+rVV10 can choose the wrong magnetic order, or give one to a crystal that really has none."], "caution": "Some of these results are doubtful; see the notes after them.", "values": {"sites": {"Gd1": {"Vzz_1e21_V_per_m2": -5.07, "asymmetry": 0.66, "isotope": "155Gd", "quadrupole_coupling_size_MHz": 156, "highest_NQR_line_MHz": 83.2}, "Gd2": {"Vzz_1e21_V_per_m2": -15.5, "asymmetry": 0.61, "isotope": "155Gd", "quadrupole_coupling_size_MHz": 477, "highest_NQR_line_MHz": 253}, "Gd3": {"Vzz_1e21_V_per_m2": -15.3, "asymmetry": 0.32, "isotope": "155Gd", "quadrupole_coupling_size_MHz": 471, "highest_NQR_line_MHz": 239}, "Co": {"Vzz_1e21_V_per_m2": 11.0, "asymmetry": 0.04, "isotope": "59Co", "quadrupole_coupling_size_MHz": 112, "highest_NQR_line_MHz": 24.0}, "Cl1": {"Vzz_1e21_V_per_m2": -4.56, "asymmetry": 0.81, "Vzz_axis": "at 85° to its shortest bond (to Gd)", "isotope": "35Cl", "quadrupole_coupling_size_MHz": 9.01, "highest_NQR_line_MHz": 4.97}, "Cl2": {"Vzz_1e21_V_per_m2": 1.39, "asymmetry": 0.96, "Vzz_axis": "at 64° to its shortest bond (to Gd)", "isotope": "35Cl", "quadrupole_coupling_size_MHz": 2.75, "highest_NQR_line_MHz": 1.57}, "Cl3": {"Vzz_1e21_V_per_m2": -4.57, "asymmetry": 0.81, "Vzz_axis": "at 86° to its shortest bond (to Gd)", "isotope": "35Cl", "quadrupole_coupling_size_MHz": 9.03, "highest_NQR_line_MHz": 4.98}, "Cl4": {"Vzz_1e21_V_per_m2": -2.09, "asymmetry": 0.23, "Vzz_axis": "at 89° to its shortest bond (to Gd)", "isotope": "35Cl", "quadrupole_coupling_size_MHz": 4.13, "highest_NQR_line_MHz": 2.08}, "Cl5": {"Vzz_1e21_V_per_m2": -2.34, "asymmetry": 0.97, "Vzz_axis": "at 84° to its shortest bond (to Gd)", "isotope": "35Cl", "quadrupole_coupling_size_MHz": 4.63, "highest_NQR_line_MHz": 2.65}}}, "structure": {"cell": {"a": 7.076, "b": 8.819, "c": 8.661, "alpha": 110.09, "beta": 107.58, "gamma": 97.09}, "sites": [["Gd", "2i", 0.021, 0.9005, 0.6974], ["Gd", "2i", 0.1368, 0.7488, 0.0515], ["Gd", "2i", 0.3799, 0.1977, 0.1541], ["Co", "1a", 0, 0, 0], ["Cl", "2i", 0.0935, 0.8308, 0.3735], ["Cl", "2i", 0.1926, 0.6392, 0.7313], ["Cl", "2i", 0.2557, 0.4576, 0.0806], ["Cl", "2i", 0.3733, 0.2831, 0.4789], ["Cl", "2i", 0.4439, 0.0783, 0.8234]], "relaxed_in": "r²SCAN+rVV10", "starting_structure": "a calculated one from the Materials Project"}, "ground_state": {"method": "r²SCAN+rVV10", "program": "dft", "energy_above_hull_meV_per_atom": 0, "magnetic_order": "antiferromagnetic"}, "notes_on_the_results": {"notes": ["By Löwdin's projections, Cl1's p orbital along the axis of Vzz holds 1.88 electrons, and the two across it 1.79 each on average; Cl3's p orbital along the axis of Vzz holds 1.87 electrons, and the two across it 1.79 each on average; Cl5's p orbital along the axis of Vzz holds 1.83 electrons, and the two across it 1.79 each on average. These counts move charge from anions to cations, so they compare only between sites with like neighbours, and to about 0.03 electron. In our tests an imbalance of under 0.2 electron followed the gradient poorly.", "Where the asymmetry is near 1, Vzz's sign and axis say little."]}, "run_times": {"this_property": ["r²SCAN+rVV10 single point with electric field gradients (34 atoms, 60 k-points, spin-polarised): 3.3 min on 16 vCPUs (AMD EPYC).", "r²SCAN+rVV10 single point (34 atoms, 60 k-points, spin-polarised): 3.4 min on 16 vCPUs (AMD EPYC).", "Together these used 1.8 vCPU-hours."]}}